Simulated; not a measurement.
{"formula": "GaP", "space_group": "P6_3mc", "property": "self-trapping of a carrier as a small polaron", "of": {"carrier": "electron"}, "method": {"name": "r²SCAN supercell at one k-point, searched from several distortions in PBEsol, with the carrier's self-interaction avoided by taking its energy from an orbital of the distorted, neutral cell and its forces from a run with a twentieth of it", "program": "VASP 6.6.1, with our DFT code for the permittivities", "known_error": "In 34 cases in oxides and halides, of which only three were free holes, it agreed with measurement on whether a carrier traps itself."}, "notes": ["A starting distortion around a single atom was calculated for Ga, and for no other element.", "The remaining notes are on the crystal's structure and ground state.", "The gap in r²SCAN is typically 20 to 30% too narrow, by our tests."], "structure": {"cell": {"a": 3.844, "c": 6.334}, "sites": [["Ga", "2b", "1/3", "2/3", 0], ["P", "2b", "1/3", "2/3", 0.3739]], "relaxed_in": "r²SCAN", "starting_structure": "a calculated one from the Open Quantum Materials Database"}, "values": {"trapping_energy_eV": 0.0}, "ground_state": {"method": "r²SCAN", "program": "our DFT code", "energy_above_hull_meV_per_atom": 10, "magnetic_order": "none"}, "notes_on_the_results": {"notes": ["The supercell has 48 atoms, and its images lie 10.0 Å apart. In that cell, at one mean-value k-point, away from Γ, VASP relaxed two starting distortions with PBEsol, in which none bound the electron, and then the likeliest of them with r²SCAN. In r²SCAN, at that k-point, the undistorted cell's lowest empty orbital is 74% on Ga and 26% on P, counting only what lies within spheres about the atoms, which would miss much of it if it is s-like.", "No self-trapped electron was found. From the likeliest starting structure it spread too far to count as localised in both functionals, even when the forces that it exerts on the atoms were artificially increased. So the trapping energy is given as 0. A large polaron, wider than the cell, isn't ruled out.", "The remaining notes are on the crystal's structure and ground state.", "The crystal lies 10 meV per atom above another structure of this formula, a measured one (COD 9008846) in space group F-43m."]}, "run_times": {"this_property": ["Our DFT code, r²SCAN single point (4 atoms, 144 k-points): 5 s on 4 vCPUs (Intel Xeon Platinum 8375C).", "Our DFT code, r²SCAN DFPT Γ-point phonons, permittivity and Born charges with their ground state (4 atoms, 245 k-points, 600-point k-mesh for the density and further k-points of its own for the field's response): 34 s on 4 vCPUs (AMD EPYC)."]}}